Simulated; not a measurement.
{"formula": "Ca3PbTe4", "space_group": "Pmmm", "property": "refractive index and optical absorption", "method": {"name": "r²SCAN with spin–orbit coupling, by independent particles, with the shift that would give HSE06's gap without the coupling, and without excitons, local fields or phonons", "program": "dft", "known_error": "In our tests it missed 15 measured gaps of compounds of Tl, Pb or Bi by 0.4 eV on average, mostly too low, and eight refractive indices were 4% too high."}, "notes": ["Each transition is smeared by 0.1 eV, which limits how well an onset is placed.", "The remaining notes are on the crystal's structure and ground state.", "Without spin–orbit coupling, the gap in r²SCAN+rVV10 of a compound of Pb, Bi or Po can be far wider than the real one, as it is in PbTe and Bi₂Te₃.", "With spin–orbit coupling a gap in r²SCAN+rVV10 is usually too narrow, so it needn't be nearer the real one than the gap without."], "structure": {"cell": {"a": 4.517, "b": 6.392, "c": 9.057}, "sites": [["Ca", "1a", 0, 0, 0], ["Ca", "2t", 0.5, 0.5, 0.2489], ["Pb", "1c", 0, 0, 0.5], ["Te", "1e", 0, 0.5, 0], ["Te", "1g", 0, 0.5, 0.5], ["Te", "2s", 0.5, 0, 0.2445]], "relaxed_in": "r²SCAN+rVV10", "starting_structure": "a calculated one, made by putting other elements into a structure from the Materials Project or the Crystallography Open Database and relaxing it with the learned potential PET-OMat"}, "values": {"refractive_index_at_long_wavelengths": 2.96, "electronic_permittivity": 8.82, "refractive_index_at_589_nm": 3.54, "refractive_index_at_589_nm_by_polarisation": {"along a": 3.39, "along b": 3.96, "along c": 3.28}, "birefringence_at_long_wavelengths": 0.394, "birefringence_at_589_nm": 0.686, "abbe_number": null, "onset_of_direct_absorption_at_1_per_μm_eV": 1.72, "onset_above_band_gap_eV": 0.02, "onset_of_direct_absorption_at_10_per_μm_eV": 1.83, "direct_absorption_at_589_nm_per_μm": 20, "efficiency_of_an_ideal_solar_cell_0.5_μm_thick_by_direct_absorption_percent": 28.3}, "ground_state": {"method": "r²SCAN+rVV10", "program": "dft", "energy_above_hull_meV_per_atom": 12, "magnetic_order": "none"}, "notes_on_the_results": {"notes": ["Every transition is moved up by 0.18 eV, which without the coupling would make the least direct gap 2.14 eV, as in HSE06. The coupling narrows r²SCAN's least direct gap by 0.42 eV, to 1.54 eV, which the shift makes 1.72 eV. It narrows r²SCAN's band gap by 0.44 eV, and the same change turns the 2.14 eV in HSE06 into 1.70 eV.", "The absorption at 589 nm is rough: near that height above the edge, a sum on this k-mesh without the coupling is up to 40% off the converged absorption.", "Some polarisation reaches 1 per μm at 1.72 eV, and at 2.03 eV all of them do, a spread of 0.31 eV. By axis, it is first reached at 1.82 eV along a, 1.72 eV along b and 2.03 eV along c.", "Up to 9 eV, the mean ε₂, smoothed by 0.1 eV, has peaks of 7.2 at 2.1 eV and 13 at 4.4 eV.", "Light of 589 nm lies above the direct gap, so the index there is the real part of a complex one, which we haven't tested and which can change fast with the wavelength. The mean index doesn't rise from 656 nm to 486, where it is 3.81 and 3.26, so it has no Abbe number.", "The mean indices, the absorption, its onsets and the efficiency are from n and k averaged over the three principal polarisations, whose permittivities are the eigenvalues of the complex tensor. The electronic permittivity is the mean of those eigenvalues in the static limit, and so needn't be the mean index squared. At 589 nm the three polarisations have indices of 3.28, 3.39 and 3.96, and coefficients 4πk/λ of 1.3, 2.5 and 56 per μm. Where the polarisations differ much, a real film or powder can be far from their mean, depending on its grains' size and orientation.", "Sunlight (AM1.5G) offers 22.4 mA/cm² above the band gap of 1.70 eV, of which a film 500 nm thick on a mirror, with no reflection at its front, absorbs 21.9. With only the radiative loss of a perfect absorber with that gap, a film's efficiency would be 28.3%.", "Without the coupling, by the same functional and shift, absorption would reach 1 per μm at 2.14 eV, which is at its band gap of 2.14 eV; the spread between polarisations would be 0.74 eV; the index at 589 nm would be 3.57; a film's efficiency would be 19.8%."]}, "run_times": {"this_property": ["r²SCAN single point, 2 runs (8 atoms): 9 s (36 k-points) and 17 s (140 k-points) on 4 vCPUs (Intel Xeon).", "r²SCAN single point with band energies, 2 runs (8 atoms, 36 k-points): 25 s (bands at 38 k-points) and 26 s (bands at 79 k-points) on 4 vCPUs (Intel Xeon).", "HSE06 single point with band energies (8 atoms, 32 k-points, bands at 2 k-points): 14 s on 16 vCPUs (Intel Xeon 6975P-C).", "r²SCAN+SOC single point with band energies (8 atoms, 36 k-points, with a search for the band edges over many further k-points): 17 s on 16 vCPUs (Intel Xeon).", "r²SCAN+SOC single point with independent-particle optics (8 atoms, 108 k-points, 2,916-point k-mesh for the optics, 230 bands): 7.6 min on 16 vCPUs (Intel Xeon).", "r²SCAN single point with independent-particle optics (8 atoms, 108 k-points, 2,916-point k-mesh for the optics, 115 bands): 85 s on 16 vCPUs (Intel Xeon).", "r²SCAN single point with independent-particle optics (8 atoms, 72 k-points, 36-point k-mesh for the optics, 115 bands, k·p interpolation between the k-points): 98 s on 4 vCPUs (Intel Xeon).", "Together these used 2.7 vCPU-hours."]}}